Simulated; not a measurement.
{"formula": "Rb3NpSb2Te6", "space_group": "C2/m", "property": "relaxed structure and formation energy", "method": {"name": "r²SCAN+rVV10", "program": "dft", "known_error": "On compounds of Pa to Cm in our tests, with or without rVV10, it missed over 50 measured formation enthalpies by 0.07 to 0.08 eV per atom and 147 volumes by 2.2% on average."}, "notes": ["A learned potential took the relaxation's first steps, and DFT finished it. No distortion of lower symmetry was looked for, except any that an order of spins or orbitals brings, so the crystal may be unstable against one.", "The values with spin–orbit coupling rest on a further run, with no atom moved and the spins started along c. All the others leave it out. With Pa to Cm we haven't tested the coupling's effect on the formation energy against measurement, and it can differ much between functionals and between programs.", "The hull is built from a list of measured and predicted phases of these elements, in the same method. Most of those were relaxed by a learned potential and then loosely by DFT, which in a few left the potential's cell as it was.", "In our tests the cohesive energies of Th to Cm missed by up to 1 eV per atom.", "A label such as Rb1 counts that element's sites, in the structure's order.", "The formation energy is relative to bcc Rb, α-Np, rhombohedral Sb and trigonal Te.", "Our list of phases has no other structure of this formula, so none was compared.", "A partly filled 5f shell has several states in r²SCAN, and a calculation can end in one that is up to 0.1 eV per atom above the lowest, with another gap and another ranking of the magnetic orders.", "The moments on neptunium are the spins alone, without the orbital moment, which opposes the spin and is usually as large or larger. The real moments on neptunium, and their order, may be quite different, or they may vanish.", "Neptunium has no stable isotope, so this crystal is radioactive.", "Its gap is called direct or indirect in the zone of the magnetic cell, which is twice as large as the crystal's primitive cell and folds its bands.", "With moments on an open 5f shell, the gap in r²SCAN+rVV10 was typically one to two thirds of HSE06's in our tests, both without spin–orbit coupling, which may narrow them.", "With spin–orbit coupling a gap in r²SCAN+rVV10 is usually too narrow, so it needn't be nearer the real one than the gap without.", "r²SCAN+rVV10 can choose the wrong magnetic order, or give one to a crystal that really has none."], "caution": "Some of these results are doubtful; see the notes after them.", "values": {"formation_energy_eV_per_atom": -0.876, "energy_above_hull_meV_per_atom": 6, "cohesive_energy_eV_per_atom": 3.21, "band_gap_eV": 1.39, "gap_is_direct": false, "least_direct_gap_eV": 1.43, "density_g_per_cm3": 5.53, "volume_Å3_per_atom": 37.6, "magnetic_order": "antiferromagnetic", "kind_of_order_is_decided_in_this_method": true, "net_moment_μB_per_formula_unit": 0.0, "formation_energy_with_spin_orbit_eV_per_atom": -0.85, "band_gap_with_spin_orbit_eV": 1.07, "dimensions_of_bonding": 3, "is_polar": false, "nearest_neighbours_Å": {"Sb–Te": 3.1, "Np–Te": 3.17, "Rb–Te": 3.6}, "neighbours": {"Rb1": "6 Te (2 at 3.60 and 4 at 3.65 Å) [RbTe₆ octahedron, angles 76 to 104°]", "Rb2": "6 Te (2 at 3.61, 2 at 3.64 and 2 at 3.65 Å) [RbTe₆ octahedron, angles 76 to 104°]", "Np": "6 Te at 3.17 Å [NpTe₆ octahedron, angles 86 to 94°]", "Sb": "6 Te at 3.10 Å [SbTe₆ octahedron, angles 86 to 93°]", "Te1": "2 Sb at 3.10 Å, 1 Np at 3.17 Å and 3 Rb (1 at 3.60 and 2 at 3.64 Å)", "Te2": "2 Sb at 3.10 Å, 1 Np at 3.17 Å and 3 Rb (1 at 3.61 and 2 at 3.65 Å)"}, "lowest_mixture_of_other_formulas": [{"formula": "RbSbTe2", "space_group": "R-3m", "share_of_atoms": 0.667, "formation_energy_eV_per_atom": -0.606, "structure_is_by_analogy": true}, {"formula": "RbNpTe2", "space_group": "R-3m", "share_of_atoms": 0.333, "formation_energy_eV_per_atom": -1.432, "structure_is_from": "Alexandria"}], "energy_above_that_mixture_meV_per_atom": 6}, "structure": {"cell": {"a": 7.848, "b": 13.593, "c": 8.854, "beta": 107.21}, "sites": [["Rb", "2a", 0, 0, 0], ["Rb", "4g", 0, 0.3356, 0], ["Np", "2d", 0, 0.5, 0.5], ["Sb", "4h", 0, 0.167, 0.5], ["Te", "4i", 0.2266, 0, 0.7013], ["Te", "8j", 0.2378, 0.3298, 0.7023]], "relaxed_in": "r²SCAN+rVV10", "before_relaxation": {"source": "a calculated one from the Alexandria database", "space_group": "C2/m", "cell": {"a": 7.939, "b": 13.75, "c": 8.95, "beta": 107.2}, "sites": [["Rb", "2a", 0, 0, 0], ["Rb", "4g", 0, 0.3339, 0], ["Np", "2d", 0, 0.5, 0.5], ["Sb", "4h", 0, 0.1667, 0.5], ["Te", "4i", 0.2289, 0, 0.6982], ["Te", "8j", 0.2347, 0.3314, 0.6982]]}}, "notes_on_the_results": {"notes": ["Through its 6 Te, Np shares edges with 6 Sb. Through its 6 Te, Sb shares edges with 3 Np and 3 Sb. That count leaves out Rb.", "The spins lie 7.8 Å or more apart and hardly couple, so they would be paramagnetic at all but the lowest temperatures.", "Its band edges weren't searched for again with spin–orbit coupling, so its gap with that may be too wide."]}, "run_times": {"relaxation_and_ground_state": ["The learned potential PET-OMat, first guess at the structure, which DFT may not use (12 atoms): 12 s on 4 vCPUs (Intel Xeon).", "r²SCAN+rVV10 single point, 6 runs (12 atoms, spin-polarised): from 18 s (18 k-points, light settings) to 1.7 min (24 k-points, light settings) on 4 vCPUs, summing to 6.7 min.", "r²SCAN+rVV10 single point, 5 runs (24 atoms, spin-polarised, light settings): from 34 s (8 k-points) to 74 s (12 k-points) on 16 vCPUs (Intel Xeon), summing to 3.6 min.", "r²SCAN+rVV10 relaxation, 4 runs (spin-polarised): from 86 s (12 atoms, 96 k-points, 2 steps) to 5.7 min (24 atoms, 48 k-points, 2 steps) on 16 vCPUs (Intel Xeon), summing to 12 min.", "r²SCAN+rVV10 single point with band energies, 3 runs (24 atoms, spin-polarised): from 77 s (8 k-points, bands at 12 k-points) to 10 min (48 k-points, bands at 52 k-points) on 16 vCPUs, summing to 15 min.", "r²SCAN+rVV10+SOC single point with band energies (24 atoms, 8 k-points, bands at 12 k-points): 16 min on 16 vCPUs (Intel Xeon).", "Together these used 13 vCPU-hours."]}}